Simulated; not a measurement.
{"material": "amorphous SiO₂/largely crystalline HfO₂ with an oxide layer of 75% Mg and 25% Ba", "family": "dipole layers between amorphous silica and largely crystalline hafnia", "design": {"dopant": "Mg", "codopant": "Ba", "share": 25}, "added_cations_1e14_per_cm2": {"Ba": 1.81, "Mg": 5.44}, "method": "Learned potentials made this structure. NEP89 quenched the two films, and PET-MAD relaxed them, and then, with every mass set to 25 u, melted the middle of the stack at 5000 K, held it at 3200 K for 4.5 ps, cooled it to 1400 K in 9 ps and then to 100 K, and relaxed it. r²SCAN at 500 eV (PAW, Γ point, dipole correction) then relaxed it for up to 12 steps, towards 0.12 eV/Å. Atoms tagged 0 stayed where the potentials put them, and those tagged 2 moved as one body. The undoped stacks' and crystalline oxides' values were calculated beforehand in the DFT code, with the same PAW files. A threshold shift is the vacuum step of a blank, which is the same stack with a layer of HfO₂, less this stack's.", "check_against_measurements": "This method missed its check: for six elements, differences between mean shifts were 0.32 V off, where 0.25 was allowed and predicting no change gives 0.44. That supports a large change's direction, and not its size. The other quantities are unchecked. No measured shift was compared for Ba.", "limits": "There is no silicon channel, gate metal or fixed charge, and the layer was put at the interface by hand. The potentials have no explicit long-range electrostatics. PET-MAD's energies favour large dipoles more than r²SCAN's do, so it probably exaggerates differences between layers. The slab's free faces can set its gap. The melt's height is fixed by an assumed volume for each oxide, which the added thickness mostly repeats.", "note": "This is one small glass. Its step scatters from glass to glass by 0.6 to 1.2 V, depending on the layer, so only the mean of many is a prediction. A state's shares are as the DFT code divides it among the atoms, and another division would give other shares.", "zero_of_the_shifts": "The blank only adds HfO₂ to HfO₂, which should shift nothing, yet its vacuum step lies 0.26 ± 0.05 V from that of the stack with no layer, for an unknown cause. So the zero of these shifts is unsure by about that much, and those from the blank were mostly more negative than the measured ones.", "threshold_shift_of_all_cells_V": {"mean": -0.705, "standard_error": 0.079, "cells": 128, "mean_from_the_stack_with_no_layer": -0.441}, "r2SCAN": {"vacuum_step_hafnia_less_silica_eV": -0.95, "slab_gap_eV": 4.115, "highest_filled_state_shares": {"Si": 0.03, "O": 0.94, "Hf": 0.01, "Ba": 0.01, "Mg": 0.0}, "lowest_empty_state_shares": {"Si": 0.2, "O": 0.63, "Hf": 0.02, "Ba": 0.05, "Mg": 0.1}, "threshold_shift_V": -0.983, "largest_force_left_eV_per_angstrom": 0.049, "dopants": {"Ba": {"effective_coordination_number": 3.8, "oxygen_bond_angstrom": 2.689, "share_of_its_oxygens_on_Si": 0.9, "share_of_its_oxygens_on_Hf": 0.3}, "Mg": {"effective_coordination_number": 4.15, "oxygen_bond_angstrom": 1.986, "share_of_its_oxygens_on_Si": 0.64, "share_of_its_oxygens_on_Hf": 0.5}}, "Si_O_Si_bridges": 38, "oxygens_on_one_Si": 20, "O_O_bonds": 0}, "structure_from_the_learned_potentials": {"cell_angstrom": [10.5, 10.5, 29.0], "elements": "Si O O O O Si Si O O O Si O Si O O Si Si O Si Si O O O O O O O Si O O Si O O O O O O O Si O Si Si O O Si O Si O O O O Si O O O O Si O O O Si O O Si O O Si O O Si Si Si O Hf Hf O O O O O O O O Hf O Hf O O O O O Hf O Hf O Hf O O O O O Hf Hf O O Hf Hf O O O O O Hf Hf O O O O Hf Hf O O O O Hf Hf O O O O Hf Hf O O Hf Hf O Hf Hf O O O Hf O O Ba Mg O O Ba O Mg O Mg O O O Mg Mg Mg", "tags": "0000010110110111001010101011001011000011011001010110110111100001101001002212221211111122212121211221211122121112221111221221121112222221122122111111111111111111", "positions_angstrom": [[2.89, 8.423, 6.033], [7.888, 6.806, 6.381], [8.286, 2.009, 7.36], [9.665, 8.575, 5.885], [4.387, 8.602, 5.458], [8.609, 9.405, 15.924], [6.776, 9.222, 8.915], [4.046, 3.072, 10.205], [10.42, 3.418, 18.037], [8.072, 8.752, 8.051], [0.893, 10.467, 14.748], [2.589, 7.058, 12.827], [1.938, 3.24, 7.1], [7.128, 0.127, 9.638], [3.63, 6.225, 17.84], [9.18, 5.318, 10.143], [1.843, 8.073, 8.574], [3.144, 2.26, 6.62], [6.57, 6.903, 11.159], [1.388, 6.0, 6.575], [6.409, 2.32, 10.782], [4.971, 0.527, 5.868], [4.032, 1.962, 13.337], [1.742, 9.541, 5.676], [9.52, 3.688, 10.133], [8.966, 5.626, 8.57], [7.678, 5.575, 10.895], [2.407, 4.086, 16.133], [0.643, 9.047, 8.033], [0.4, 2.81, 6.796], [10.147, 2.198, 10.251], [2.182, 4.626, 6.337], [5.252, 5.986, 11.018], [7.487, 10.062, 14.869], [7.006, 9.18, 5.623], [5.868, 2.868, 6.312], [1.496, 6.551, 8.106], [10.315, 5.756, 6.277], [2.603, 8.284, 13.855], [6.545, 8.064, 10.019], [8.16, 8.385, 6.456], [7.399, 0.912, 11.039], [8.543, 7.815, 16.073], [10.125, 0.452, 6.405], [8.85, 5.644, 6.946], [2.409, 4.864, 11.094], [0.329, 9.528, 6.495], [2.085, 8.199, 10.13], [4.987, 1.571, 8.372], [8.984, 1.39, 11.11], [1.431, 9.44, 13.497], [9.874, 1.693, 7.377], [1.252, 2.386, 10.81], [6.756, 0.164, 12.253], [2.157, 7.042, 5.598], [6.811, 7.478, 12.634], [4.694, 3.189, 14.08], [9.682, 3.956, 14.314], [5.184, 4.391, 13.074], [5.635, 9.435, 7.788], [4.702, 1.822, 6.779], [6.578, 3.609, 8.674], [3.113, 8.473, 7.65], [10.32, 2.7, 15.021], [10.204, 6.206, 10.897], [1.97, 3.516, 8.685], [2.396, 3.533, 10.234], [10.328, 1.296, 8.862], [8.047, 4.34, 6.482], [5.463, 2.643, 9.458], [7.188, 3.207, 7.204], [5.518, 9.542, 6.174], [3.491, 2.066, 21.715], [10.49, 0.596, 23.108], [10.463, 9.682, 19.366], [6.986, 2.066, 21.719], [5.236, 4.553, 23.484], [5.242, 6.994, 23.535], [5.176, 8.605, 19.859], [5.242, 9.803, 23.481], [5.497, 0.552, 19.271], [2.218, 0.152, 15.637], [1.532, 5.959, 19.109], [3.611, 9.864, 19.459], [5.293, 8.104, 16.081], [9.041, 1.93, 18.246], [10.488, 4.594, 21.527], [10.485, 7.317, 21.722], [10.496, 9.845, 21.523], [8.832, 8.559, 19.916], [1.743, 9.8, 23.478], [1.891, 7.178, 17.341], [3.488, 4.594, 21.529], [3.42, 4.888, 19.365], [10.488, 2.068, 21.721], [6.959, 4.739, 19.272], [1.799, 9.011, 19.934], [3.489, 7.315, 21.725], [8.736, 4.553, 23.483], [8.593, 3.334, 19.834], [6.993, 7.313, 21.716], [4.878, 2.023, 18.12], [3.972, 9.591, 15.947], [0.199, 8.18, 17.944], [1.743, 1.742, 23.531], [3.491, 0.596, 23.106], [7.081, 1.389, 15.831], [8.735, 6.998, 23.542], [8.772, 5.78, 19.08], [3.614, 3.993, 15.052], [6.96, 2.4, 17.659], [3.495, 9.84, 21.524], [6.989, 5.847, 23.112], [8.737, 3.183, 22.01], [5.322, 5.871, 19.673], [2.453, 7.965, 15.436], [1.64, 5.491, 16.272], [8.181, 10.415, 17.222], [6.988, 0.598, 23.11], [8.738, 8.433, 22.007], [6.603, 5.559, 17.446], [1.736, 4.55, 23.483], [8.743, 9.806, 23.475], [1.812, 3.482, 19.916], [7.125, 9.799, 19.417], [1.738, 8.431, 22.007], [9.081, 2.092, 16.014], [5.181, 0.723, 16.423], [5.122, 3.384, 19.623], [5.236, 1.746, 23.537], [5.238, 3.185, 22.01], [5.242, 8.431, 22.008], [1.732, 6.992, 23.537], [6.989, 9.843, 21.526], [10.484, 5.846, 23.113], [5.442, 7.187, 17.891], [3.146, 1.086, 18.543], [1.74, 3.184, 22.007], [3.486, 5.845, 23.114], [0.327, 1.376, 14.121], [8.737, 1.746, 23.537], [6.99, 4.591, 21.528], [10.462, 4.734, 19.463], [6.117, 2.825, 14.86], [0.292, 0.824, 18.304], [7.754, 5.58, 14.918], [3.837, 5.622, 12.296], [8.671, 0.581, 19.686], [3.348, 8.815, 17.743], [3.074, 0.39, 11.846], [7.056, 8.258, 18.217], [8.812, 7.436, 18.06], [10.124, 9.773, 15.455], [6.372, 9.191, 13.436], [4.041, 9.16, 13.805], [3.167, 3.578, 17.574], [1.256, 2.95, 15.868], [6.238, 4.283, 11.479], [1.472, 6.691, 11.179], [1.608, 2.272, 18.215]]}, "structure_after_r2SCAN": {"cell_angstrom": [10.5, 10.5, 29.0], "elements": "Si O O O O Si Si O O O Si O Si O O Si Si O Si Si O O O O O O O Si O O Si O O O O O O O Si O Si Si O O Si O Si O O O O Si O O O O Si O O O Si O O Si O O Si O O Si Si Si O Hf Hf O O O O O O O O Hf O Hf O O O O O Hf O Hf O Hf O O O O O Hf Hf O O Hf Hf O O O O O Hf Hf O O O O Hf Hf O O O O Hf Hf O O O O Hf Hf O O Hf Hf O Hf Hf O O O Hf O O Ba Mg O O Ba O Mg O Mg O O O Mg Mg Mg", "tags": "0000010110110111001010101011001011000011011001010110110111100001101001002212221211111122212121211221211122121112221111221221121112222221122122111111111111111111", "positions_angstrom": [[2.89, 8.423, 6.033], [7.888, 6.806, 6.381], [8.286, 2.009, 7.36], [9.665, 8.575, 5.885], [4.387, 8.602, 5.458], [8.833, 9.049, 15.82], [6.776, 9.222, 8.915], [4.063, 2.979, 10.21], [10.741, 2.937, 17.928], [8.072, 8.752, 8.051], [1.137, 10.114, 14.711], [2.871, 6.846, 12.729], [1.938, 3.24, 7.1], [7.137, 0.109, 9.645], [3.925, 5.823, 17.798], [9.304, 5.313, 10.115], [1.843, 8.073, 8.574], [3.144, 2.26, 6.62], [6.625, 6.818, 11.078], [1.388, 6.0, 6.575], [6.473, 2.273, 10.758], [4.971, 0.527, 5.868], [4.276, 1.782, 13.187], [1.742, 9.541, 5.676], [9.587, 3.675, 10.118], [8.966, 5.626, 8.57], [7.833, 5.577, 10.877], [2.692, 3.705, 16.047], [0.643, 9.047, 8.033], [0.4, 2.81, 6.796], [10.187, 2.178, 10.258], [2.182, 4.626, 6.337], [5.391, 5.792, 10.909], [7.747, 9.751, 14.763], [7.006, 9.18, 5.623], [5.868, 2.868, 6.312], [1.496, 6.551, 8.106], [10.315, 5.756, 6.277], [2.881, 8.01, 13.809], [6.511, 8.03, 9.983], [8.16, 8.385, 6.456], [7.453, 0.875, 11.048], [8.786, 7.457, 15.944], [10.125, 0.452, 6.405], [8.85, 5.644, 6.946], [2.488, 4.766, 11.089], [0.329, 9.528, 6.495], [2.124, 8.194, 10.125], [4.987, 1.571, 8.372], [9.027, 1.378, 11.112], [1.664, 9.107, 13.458], [9.874, 1.693, 7.377], [1.294, 2.312, 10.799], [6.874, 0.1, 12.27], [2.157, 7.042, 5.598], [6.852, 7.354, 12.558], [4.985, 2.948, 13.978], [9.928, 3.564, 14.179], [5.467, 4.209, 13.035], [5.635, 9.435, 7.788], [4.702, 1.822, 6.779], [6.578, 3.609, 8.674], [3.113, 8.473, 7.65], [10.591, 2.333, 14.905], [10.37, 6.17, 10.841], [1.97, 3.516, 8.685], [2.433, 3.447, 10.224], [10.328, 1.296, 8.862], [8.047, 4.34, 6.482], [5.486, 2.616, 9.469], [7.188, 3.207, 7.204], [5.518, 9.542, 6.174], [3.8, 1.559, 21.607], [10.8, 0.088, 23.0], [10.769, 9.202, 19.272], [7.296, 1.558, 21.612], [5.545, 4.046, 23.377], [5.551, 6.487, 23.428], [5.467, 8.109, 19.735], [5.552, 9.295, 23.373], [5.805, 0.056, 19.13], [2.457, -0.207, 15.61], [1.827, 5.49, 19.03], [3.917, 9.396, 19.374], [5.543, 7.741, 16.042], [9.354, 1.455, 18.152], [10.797, 4.086, 21.42], [10.794, 6.81, 21.615], [10.805, 9.337, 21.416], [9.14, 8.071, 19.809], [2.053, 9.292, 23.371], [2.196, 6.776, 17.28], [3.797, 4.087, 21.422], [3.71, 4.429, 19.275], [10.798, 1.561, 21.614], [7.275, 4.21, 19.103], [2.104, 8.511, 19.83], [3.798, 6.807, 21.618], [9.046, 4.046, 23.376], [8.922, 2.843, 19.734], [7.302, 6.806, 21.609], [5.171, 1.561, 18.049], [4.238, 9.238, 15.919], [0.474, 7.729, 17.834], [2.052, 1.234, 23.424], [3.801, 0.088, 22.998], [7.358, 1.082, 15.711], [9.044, 6.49, 23.435], [9.076, 5.278, 18.922], [3.916, 3.707, 14.987], [7.257, 2.045, 17.576], [3.804, 9.332, 21.417], [7.298, 5.34, 23.004], [9.046, 2.676, 21.902], [5.678, 5.363, 19.538], [2.739, 7.598, 15.363], [1.928, 5.107, 16.211], [8.399, 10.033, 17.13], [7.297, 0.09, 23.003], [9.048, 7.926, 21.9], [6.913, 5.097, 17.289], [2.046, 4.042, 23.376], [9.052, 9.299, 23.368], [2.121, 3.0, 19.81], [7.437, 9.32, 19.312], [2.047, 7.923, 21.9], [9.382, 1.696, 15.909], [5.467, 0.385, 16.291], [5.411, 2.894, 19.546], [5.546, 1.239, 23.43], [5.547, 2.678, 21.902], [5.551, 7.924, 21.901], [2.042, 6.484, 23.43], [7.299, 9.336, 21.419], [10.793, 5.338, 23.006], [5.77, 6.709, 17.792], [3.449, 0.632, 18.47], [2.049, 2.676, 21.9], [3.795, 5.338, 23.007], [0.616, 1.008, 14.008], [9.046, 1.239, 23.429], [7.299, 4.084, 21.421], [10.765, 4.252, 19.357], [6.4, 2.521, 14.736], [0.597, 0.348, 18.207], [8.009, 5.265, 14.764], [4.026, 5.362, 12.23], [8.983, 0.094, 19.585], [3.572, 8.42, 17.658], [3.051, 0.239, 11.842], [7.378, 7.786, 18.115], [9.118, 6.969, 17.936], [10.356, 9.435, 15.394], [6.482, 9.047, 13.366], [4.286, 8.929, 13.78], [3.443, 3.153, 17.471], [1.539, 2.598, 15.71], [6.517, 4.202, 11.435], [1.653, 6.608, 11.158], [1.914, 1.803, 18.116]]}, "run_times": ["melt and quench of 2 cells with the learned potential PET-MAD, 64 runs (160 atoms): 1,922 to 4,741 s each on 4 vCPUs (AMD EPYC, Intel Xeon).", "r²SCAN relaxation, 128 runs (160 atoms): 96 to 1,049 s each on 16 vCPUs (AMD EPYC, Intel Xeon).", "HSE06 single point, 4 runs (160 atoms): 416 to 700 s each on 16 vCPUs (AMD EPYC, Intel Xeon)."]}